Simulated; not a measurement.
{"formula": "C6H20Cl2N4O4S", "space_group": "C2/c", "property": "effective masses", "method": {"name": "r²SCAN+rVV10 without spin–orbit coupling or phonons, as the bare bands' conductivity masses, averaged over each edge's carriers at 300 K", "program": "The DFT code and BoltzTraP2 26.3.1"}, "notes": ["A carrier's mass is the harmonic mean over directions.", "The distance to the next band is the least at one k-point, among the states within 0.1 eV of the edge.", "A density-of-states mass gives the effective density of states at 300 K, and can lie under the conductivity mass where a band isn't parabolic.", "Values are capped at 50 mₑ. A heavier mass is only rough, and the interpolation's noise can make it far too light.", "Coordinates of k are in the reciprocal axes of the conventional cell.", "The remaining notes are on the crystal's structure and ground state.", "In a crystal of molecules, the gap in r²SCAN+rVV10 was typically 35 to 45% narrower than by G₀W₀ in our tests."], "caution": "Some of these results are doubtful; see the notes after them.", "structure": {"cell": {"a": 11.586, "b": 17.292, "c": 6.542, "beta": 90.03}, "sites": [["C", "8f", 0.1671, 0.0628, 0.2665], ["C", "8f", 0.176, 0.3691, 0.9127], ["C", "8f", 0.2025, 0.348, 0.5434], ["H", "8f", 0.1077, 0.2021, 0.3396], ["H", "8f", 0.1093, 0.0679, 0.397], ["H", "8f", 0.1203, 0.0595, 0.1225], ["H", "8f", 0.123, 0.42, 0.8896], ["H", "8f", 0.1251, 0.195, 0.0904], ["H", "8f", 0.1239, 0.3167, 0.9089], ["H", "8f", 0.15, 0.2966, 0.5661], ["H", "8f", 0.2231, 0.0128, 0.2839], ["H", "8f", 0.2252, 0.3733, 0.054], ["H", "8f", 0.231, 0.1577, 0.5733], ["O", "8f", 0.0166, 0.211, 0.5677], ["O", "8f", 0.1037, 0.1117, 0.7811], ["N", "8f", 0.1688, 0.2034, 0.2251], ["N", "8f", 0.2387, 0.1349, 0.2574], ["S", "4e", 0, 0.8399, 0.25], ["Cl", "8f", 0.1096, 0.4242, 0.4659]], "relaxed_in": "r²SCAN+rVV10", "starting_structure": "a measured one from the Crystallography Open Database"}, "values": {"electron_mass_mₑ": 2.1, "electron_masses_by_direction_mₑ": {"along b": 1.5, "along [101]": 2.1, "at 30° from c": 3.8}, "electron_density_of_states_mass_mₑ": 2.0, "effective_density_of_conduction_states_at_300_K_per_cm3": 7.1e+19, "conduction_bottom_at": "Γ", "distance_to_the_next_conduction_band_eV": 0.29, "hole_mass_mₑ": "over 50", "hole_masses_by_direction_mₑ": {"at 16° from c": 44, "at 16° from the normal to the bc plane": "over 50", "along b": "over 50"}, "hole_density_of_states_mass_mₑ": 25, "effective_density_of_valence_states_at_300_K_per_cm3": 3.1e+21, "valence_top_at": "zone-boundary point k = (0, 0, 0.5)", "distance_to_the_next_valence_band_eV": 0.0}, "ground_state": {"method": "r²SCAN+rVV10", "program": "dft", "energy_above_hull_meV_per_atom": 286, "magnetic_order": "none"}, "notes_on_the_results": {"notes": ["Holes, whose edge lies at the zone-boundary point k = (0, 0, 0.5): 44.2 mₑ at 16° from c, 120 at 16° from the normal to the bc plane and 270 along b, with a harmonic mean of 87. Their density-of-states mass, with all bands and valleys, is 24.7 mₑ. Two bands meet at the edge, to within 5 meV."], "on_the_method": {"known_error": "We have no test on crystals of molecules or on bands as narrow as its holes', whose masses depend strongly on the functional, and whose real carriers often hop as small polarons."}}, "run_times": {"this_property": ["r²SCAN+rVV10 single point with band energies, 6 runs (74 atoms, 16 k-points): from 12 s (bands at 1 k-point) to 1.9 min (bands at 320 k-points) on 16 vCPUs (Intel Xeon), summing to 6.3 min.", "BoltzTraP2, band interpolation and Boltzmann transport (74 atoms, 8 bands, 278 irreducible k-points): 3 s on 4 vCPUs (AMD EPYC).", "Together these used 1.7 vCPU-hours."]}}